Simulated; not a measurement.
{"formula": "Ta3Mo3N4", "space_group": "P4mm", "property": "surface energy and work function", "of": {"face": "(0 0 1)", "terminations": ["N, with Ta at 0.38 Å, Mo at 2.23 Å, Ta at 4.07 Å, N at 4.47 Å, N at 6.35 Å and Ta at 6.70 Å beneath it as cut", "N, with Mo at 0.34 Å beneath it as cut"]}, "method": {"name": "r²SCAN on a slab", "program": "dft", "known_error": "In our r²SCAN tests, work functions were 0.2 eV too low on average and up to 0.7 (37 faces of 16 crystals), and five elements' mean surface energies within 21% of measurement; compounds' are untested."}, "notes": ["The surface stress is rough: in our test on one face of a metal, it went from 0.8 to 1.9 N/m with the mesh and the thickness.", "The cut breaks 43.6 Ta–Mo (3.37 Å), 10.9 Mo–N (2.22 Å) and 10.9 Ta–N (2.25 Å) bonds per nm², for the two new faces together.", "The slab's two sides differ, so its energy and stress are their means, and any pair of numbers is in the order of the terminations.", "The slab is bare and stoichiometric. A learned potential (PET-OMat) chose its cut and starting positions, from which r²SCAN relaxed it, with its middle held. A reconstruction may have been missed, and no other thickness was tried.", "The values leave out spin–orbit coupling."], "structure": {"cell": {"a": 3.029, "c": 12.614}, "sites": [["Ta", "1a", 0, 0, 0], ["Ta", "1a", 0, 0, 0.2928], ["Ta", "1b", 0.5, 0.5, 0.5012], ["Mo", "1a", 0, 0, 0.6521], ["Mo", "1b", 0.5, 0.5, 0.1471], ["Mo", "1b", 0.5, 0.5, 0.794], ["N", "1a", 0, 0, 0.4731], ["N", "1a", 0, 0, 0.8213], ["N", "1b", 0.5, 0.5, 0.3242], ["N", "1b", 0.5, 0.5, 0.9701]], "relaxed_in": "r²SCAN", "starting_structure": "a calculated one from the Materials Project", "slab": {"atoms": 10, "thickness_A": 12.6, "surface_cell": {"a": 3.03, "b": 3.03, "gamma": 90.0}}}, "values": {"mean_surface_energy_J_per_m2": 1.36, "work_function_eV": [2.88, 3.55], "mean_tensile_surface_stress_averaged_over_directions_N_per_m": 6.5, "outer_atoms_move_out_from_slab_middle_A": [{"N": 0.02}, {"N": 0.0}]}, "ground_state": {"method": "r²SCAN", "program": "dft", "energy_above_hull_meV_per_atom": 62, "magnetic_order": "none"}, "run_times": {"this_property": ["The learned potential PET-OMat, first guess at the structure, which DFT may not use (10 atoms): 8 s on 4 vCPUs (Intel Xeon).", "The learned potential PET-OMat, screening and relaxations of candidate slabs, 3 runs (at most 112 atoms): from 40 s (1 face) to 2.7 min (14 faces) on 16 vCPUs (AMD EPYC), summing to 5.2 min.", "r²SCAN relaxation in a fixed cell (10 atoms, 144 k-points, cell with vacuum, 5 steps): 25 s on 4 vCPUs (Intel Xeon 6975P-C).", "r²SCAN relaxation in a fixed cell, 2 runs (40 atoms, 36 k-points, cell with vacuum): 37 s (8 steps) and 65 s (7 steps) on 16 vCPUs (AMD EPYC).", "r²SCAN single point, 2 runs (10 atoms): 28 s (324 k-points, cell with vacuum) and 44 s (1,944 k-points) on 4 vCPUs (Intel Xeon).", "r²SCAN single point, 4 runs: from 19 s (10 atoms, 1,980 k-points) to 63 s (40 atoms, 90 k-points, cell with vacuum) on 16 vCPUs (AMD EPYC), summing to 2.8 min.", "Together these used 2.7 vCPU-hours.", "These runs were for 3 cuts of its faces together."]}}